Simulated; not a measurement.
{"formula": "Mg3BiN", "space_group": "Pm-3m", "property": "point defect", "of": {"defect": "Bi vacancy"}, "method": {"name": "DD-RSH-CAM supercell at one k-point, with the atoms held where r²SCAN left them after a search in PBEsol, and corrected for its size", "program": "VASP 6.6.1, with our DFT code for the band gap and the permittivities, our DFT code for the step to the valence-band top, and pydefect 0.10.1 for the correction", "known_error": "Seven anion vacancies' levels were 0.2 eV from measured ones on average. Any check of this hybrid's levels against measurement, here or in the notes, used r²SCAN's step from the supercell's highest filled level to the valence-band top. None was repeated with the hybrid's own step, which is used here. That step is calculated in our DFT code, and is taken to be the same in VASP."}, "notes": ["A shallow level's depth isn't the hybrid's own, since the model takes its mass and permittivity from the study in r²SCAN.", "The remaining notes are on the crystal's structure and ground state.", "Without spin–orbit coupling, the gap in r²SCAN of a compound of Pb, Bi or Po can be far wider than the real one, as it is in PbTe and Bi₂Te₃.", "With spin–orbit coupling a gap in r²SCAN is usually too narrow, so it needn't be nearer the real one than the gap without."], "structure": {"cell": {"a": 4.396}, "sites": [["Mg", "3c", 0, 0.5, 0.5], ["Bi", "1a", 0, 0, 0], ["N", "1b", 0.5, 0.5, 0.5]], "relaxed_in": "r²SCAN", "starting_structure": "a calculated one from the Open Quantum Materials Database"}, "values": {"host_band_gap_eV": 1.12, "stable_charges": [2, 1, 0], "transition_levels": [{"charges": "+2/+1", "above_valence_band_eV": 0.33, "below_conduction_band_eV": 0.79}, {"charges": "+1/0", "above_valence_band_eV": 1.12, "below_conduction_band_eV": 0.0, "kind": "shallow donor"}]}, "ground_state": {"method": "r²SCAN", "program": "our DFT code", "energy_above_hull_meV_per_atom": 0, "magnetic_order": "none"}, "notes_on_the_results": {"notes": ["Charges from +3 to −3 were calculated, in a supercell of 50 atoms whose images lie 9.8 Å apart. There, at one mean-value k-point, away from Γ, VASP relaxed 16 defect structures with PBEsol, and then, with r²SCAN, the best at each charge that the defect held. A relaxation stops, often at its first step in the second functional, once it is predicted to gain under 4 meV more in the first or 8 meV in the second, and that gain is counted. One that runs out of steps may have up to 50 meV left. The size correction (after Kumagai and Oba) uses a static permittivity of 27.", "VASP then ran DD-RSH-CAM on four of the defect's structures and on the perfect cell, with the atoms held. Those are the states that were stable in r²SCAN or might become so, and the hybrid hasn't tested any other charge. The valence-band top is the perfect cell's highest level, moved by DD-RSH-CAM's own step from its k-point to the true top, and the gap of 1.1 eV is DD-RSH-CAM's by our DFT code. These values leave out spin–orbit coupling, which narrows the ground state's gap by 0.41 eV. The step from the perfect cell's highest filled level to the valence-band top is 0.46 eV, by two DD-RSH-CAM runs in our DFT code on r²SCAN's structures: the perfect supercell at its one k-point, and the crystal's own cell on a k-mesh. Having only one k-point shifts that level, usually downwards through the exact exchange, and counting the step from it cancels that error. DD-RSH-CAM's share of exact exchange falls from 100% at short range to 8% at long range, which is the inverse of the crystal's electronic permittivity, and is half way between at 0.4 Å.", "As the Fermi level rises through the gap, the defect's charge goes from +2 to +1, then 0. (+2/+1) lies 0.33 eV above the valence-band top and 0.79 eV below the conduction-band bottom. (+1/0) is shallow: no deeper state of its electron was found, and a hydrogen-like model with a calculated band mass of 0.23 free-electron masses binds it by under 0.01 eV. No negative state was found to be stable in the gap.", "Counting from the valence-band top, the study from r²SCAN's energies, in HSE06's gap of 1.3 eV, has (+3/+2) at 0.03 eV; (+2/+1) at 0.43 eV; (+1/0) shallow, under 0.01 eV from the conduction-band bottom by a hydrogen-like model. That puts (+3/+2) 1.23 eV and (+2/+1) 0.83 eV below HSE06's conduction-band bottom.", "At a charge of +2, with one unpaired electron, its 12 nearest Mg (at first 3.11 Å away) move about 0.05 Å outwards. At a charge of +1, its 12 nearest Mg (at first 3.11 Å away) move by under 0.05 Å on average."]}, "run_times": {"this_property": ["Our DFT code, r²SCAN DFPT permittivity and Born charges with their ground state (5 atoms, 256 k-points, 864-point k-mesh for the density and further k-points of its own for the field's response): 76 s on 4 vCPUs (AMD EPYC).", "Our DFT code, RPA@r²SCAN dielectric matrix at one q-point with its ground state (5 atoms, 4 k-points, 762 empty bands, 150 eV screening cutoff): 12 s on 4 vCPUs (Intel Xeon).", "Our DFT code, DD-RSH-CAM single point (5 atoms, 256 k-points): 9 s on 16 vCPUs (AMD EPYC).", "Our DFT code, DD-RSH-CAM's screened stand-in single point with band energies (5 atoms, 256 k-points, bands at 3 k-points): 27 s on 16 vCPUs (Intel Xeon).", "Our DFT code, r²SCAN single point (5 atoms, 108 k-points): 5 s on 4 vCPUs (AMD EPYC).", "Our DFT code, HSE06 single point with band energies (5 atoms, 256 k-points, bands at 3 k-points): 24 s on 16 vCPUs (Intel Xeon).", "Our DFT code, r²SCAN single point with band energies (5 atoms, 256 k-points, bands at 4 k-points): 8 s on 4 vCPUs (Intel Xeon).", "Our DFT code, r²SCAN DFPT Γ-point phonons, permittivity and Born charges with their ground state (5 atoms, 256 k-points, 2,048-point k-mesh for the density and further k-points of its own for the field's response): 2.0 min on 4 vCPUs (Intel Xeon).", "pydefect, finite-size charge corrections, 25 runs: 2 to 3 s each on 4 vCPUs, summing to 53 s.", "Our DFT code, DD-RSH-CAM single point of the perfect supercell for the step to the valence-band top (50 atoms, 1 k-point): 82 s on 16 vCPUs (Intel Xeon).", "Our DFT code, DD-RSH-CAM single point with band edges for the step to the valence-band top (5 atoms, 216 k-points): 30 s on 16 vCPUs (Intel Xeon).", "Its runs, timed or not, include those on the perfect crystal, and the semilocal search for the defect's structures."]}}